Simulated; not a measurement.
{"formula": "C10H9ClN2O6", "space_group": "P-1", "property": "refractive index and optical absorption", "method": {"name": "r²SCAN+rVV10 by independent particles, moved to HSE06's gap, without excitons, local fields, phonons or spin–orbit coupling", "program": "dft", "known_error": "In our tests on three crystals of molecules or rare-gas atoms the refractive index was 6 to 9% too high, partly because their relaxed cells are denser than the measured ones."}, "notes": ["Local fields, which are strong in a molecule or a molecular ion, would lower the index most along its bonds, and can halve the birefringence, though they hardly changed a carbonate's.", "The onsets rest on HSE06's gap, which is too narrow in such crystals, and leave out excitons, which lower a real edge and so take back much of that error, or reverse it. In our two tests, that gap lay 0.3 and 0.4 eV above the measured edge of absorption.", "Coordinates of k are in the reciprocal axes of the conventional cell.", "The remaining notes are on the crystal's structure and ground state.", "In a crystal of molecules, the gap in r²SCAN+rVV10 was typically 35 to 45% narrower than by G₀W₀ in our tests."], "values": {"refractive_index_at_long_wavelengths": 1.75, "electronic_permittivity": 3.05, "refractive_index_at_589_nm": 1.79, "refractive_index_at_589_nm_by_polarisation": {"at 38° from a": 1.63, "at 56° from b": 1.83, "at 39° from b": 1.91}, "birefringence_at_long_wavelengths": 0.24, "birefringence_at_589_nm": 0.276, "abbe_number": 21, "onset_of_direct_absorption_at_1_per_μm_eV": 3.97, "onset_above_band_gap_eV": 0.07, "onset_of_direct_absorption_at_10_per_μm_eV": 4.25, "direct_absorption_at_589_nm_per_μm": 0, "efficiency_of_an_ideal_solar_cell_0.5_μm_thick_by_direct_absorption_percent": 0.0}, "structure": {"cell": {"a": 4.543, "b": 10.67, "c": 12.772, "alpha": 68.53, "beta": 87.44, "gamma": 90.54}, "sites": [["C", "2i", 0.0464, 0.1692, 0.1374], ["C", "2i", 0.0419, 0.0256, 0.6979], ["C", "2i", 0.1054, 0.0338, 0.1971], ["C", "2i", 0.155, 0.761, 0.8217], ["C", "2i", 0.1571, 0.5657, 0.1973], ["C", "2i", 0.2254, 0.4474, 0.3012], ["C", "2i", 0.2468, 0.9601, 0.6553], ["C", "2i", 0.3074, 0.8269, 0.7188], ["C", "2i", 0.3562, 0.4869, 0.3915], ["C", "2i", 0.4616, 0.2404, 0.3267], ["H", "2i", -0.0172, 0.6233, 0.2184], ["H", "2i", 0.0326, 0.3805, 0.3353], ["H", "2i", 0.0837, 0.5321, 0.1315], ["H", "2i", 0.1948, 0.6565, 0.871], ["H", "2i", 0.1957, 0.5429, 0.4218], ["H", "2i", 0.352, 0.6316, 0.1648], ["H", "2i", 0.3572, 0.0124, 0.5736], ["H", "2i", 0.4156, 0.3986, 0.4624], ["H", "2i", 0.4487, 0.4479, 0.6428], ["O", "2i", 0.139, 0.2522, 0.6428], ["O", "2i", 0.2368, 0.1893, 0.9612], ["O", "2i", 0.2191, 0.8132, 0.4342], ["O", "2i", 0.2825, 0.3601, 0.0139], ["O", "2i", 0.3068, 0.1804, 0.4105], ["O", "2i", 0.4449, 0.3699, 0.2636], ["N", "2i", 0.0188, 0.8332, 0.3704], ["N", "2i", 0.2013, 0.2448, 0.029], ["Cl", "2i", 0.3503, 0.9431, 0.1507]], "relaxed_in": "r²SCAN+rVV10", "starting_structure": "a measured one from the Crystallography Open Database"}, "ground_state": {"method": "r²SCAN+rVV10", "program": "dft", "energy_above_hull_meV_per_atom": 486, "magnetic_order": "none"}, "notes_on_the_results": {"notes": ["Every transition is moved up by 0.94 eV, which makes the least direct gap 3.94 eV, as in HSE06. The band gap in HSE06 is 3.90 eV, and without phonons nothing is absorbed between the two.", "The transition across r²SCAN+rVV10's least direct gap, at the zone-boundary point k = (0.5, 0.5, 0.5), is forbidden or nearly so: its Kane energy 2|p|²/m is under 0.01 eV. The first transition at that point whose mean Kane energy is 1 eV or more lies 0.86 eV higher.", "Some polarisation reaches 1 per μm at 3.96 eV, and at 4.30 eV all of them do, a spread of 0.35 eV. The first polarisation lies at 32° from b and the last at 43° from a, 87° apart.", "Up to 11 eV, the mean ε₂, smoothed by 0.1 eV, has 5 peaks, of which the lowest in energy and the most prominent are 1.7 at 4.4 eV, 3.5 at 5.5 eV, 4.6 at 6.0 eV and 1.1 at 7.9 eV."]}, "run_times": {"this_property": ["HSE06 single point with band energies (56 atoms, 20 k-points, bands at 7 k-points): 55 s on 32 vCPUs (Intel Xeon).", "r²SCAN+rVV10 single point with independent-particle optics (56 atoms, 36 k-points, 18-point k-mesh for the optics, 240 bands, k·p interpolation between the k-points): 2.0 min on 16 vCPUs (Intel Xeon).", "r²SCAN+rVV10 single point with independent-particle optics (56 atoms, 36 k-points, 1 k-point for the optics, 79 empty bands): 39 s on 16 vCPUs (Intel Xeon).", "Together these used 73 vCPU-minutes."]}}